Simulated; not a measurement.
{"what": "The least recoil energy that knocks HfF off a surface, as in sputtering and in the ion step of plasma atomic layer etching", "surface": "fluorinated monoclinic HfO₂(-111), with 18.3 F per nm²", "kick": "It's given to the group HfF, led by its Hf, along the outward normal. All its atoms get the same velocity, whereas a real collision usually hits one. Of a recoil of the Hf alone, only 90% would be the motion of the group as a whole, so its threshold could be quite different.", "series": "Other records change the material, its ending, the modifier, its coverage, the kicked atoms or the angle.", "method": "Born–Oppenheimer molecular dynamics in plane-wave PAW DFT, with r²SCAN in VASP, a cutoff of 400 eV and no dipole correction. It has Γ alone, Gaussian smearing of 0.08 eV, whose free energy it follows, and the PAW files F, Hf_pv and O.", "search": "The kicked atoms are given one common velocity, and the rest start still, at 0 K. Velocity Verlet moves them on VASP's forces, with no thermostat and a time step that keeps each move under about 0.1 Å. As bonds stretch, the electrons are solved again from spin-polarised starts, and a lower state is taken. A trial near the threshold then goes back to about where that state became the lower. The energy that it still gains is added to the outward motion of the kicked atoms and their ligands. A trial ends once the leading atom has turned back, or has come clear, with whatever it carries, by 2.5 Å more than the covalent radii's sum and at least 4 Å, or by 0.8 Å less once it's over the whole slab and pulled by under 0.2 eV/Å. One that does neither in 1.6 ps or 700 steps, or that nears the slab's next image, counts as not leaving. One that is clear counts as leaving if it has energy to spare. That is its kinetic energy along the normal, less the binding that remains and the numerical drift of the total energy, of which a hot molecule, or one with atoms that weren't kicked, is charged only its rise's share. The binding comes from the slab and the fragment calculated apart, each neutral and as it stands. Kicks are tried until one that takes it off and one that doesn't lie within 6%. That assumes that a stronger kick never does less, which can fail where the atom runs into others or can take them with it. Where that seemed likely, a weaker kick was tried too.", "limits": "This is one site and one direction, and counts only the first flight. What leaves is taken to be neutral, and the electrons stay in their lowest state that was found. Their total spin is free to change, which a real flight may be too quick for, and would then cost more. There are no vibrations, which would spread the threshold, and no spin–orbit coupling, which would lower it for a heavy open-shell atom. It isn't the ion energy at which sputtering begins, since an ion passes on only part of its energy, and that has to be turned outwards.", "check_against_measurements": "Three thresholds in r²SCAN were checked against electron-beam damage. A threshold's largest part is the energy to free an atom, which was checked by 24 elements' cohesive energies, without zero-point or spin–orbit terms. In r²SCAN those are a mean of 0.36 eV (6%) off, and the differences between elements 0.51 eV (25%), of which 94% have the right sign. The three thresholds meet the marks that were set beforehand, and those differences miss theirs, of 20%. Neither check has a surface of this sort, so it's unchecked.", "slab": "Hf₃₆F₄₈O₄₈, over 131 Å². The slab was cut from the bulk crystal, with 3 trilayers, of which the lowest is held. Some of the top layer's O were each exchanged for two F, at places that were sought with the learned potential PET-MAD and ranked in r²SCAN+rVV10. That layer is an oxyfluoride, with about a quarter of the F below the surface. Its back has the same ending, which is held too. A search found a rearranged form of the unmodified surface that r²SCAN+rVV10 puts 1.99 eV a cell lower, which wasn't used. Its lattice is r²SCAN+rVV10's, from our DFT code. Its free atoms were relaxed in r²SCAN in VASP, to a largest force of 0.04 eV/Å.", "threshold_in_r²SCAN": {"eV": 12.2, "between_eV": [11.77, 12.42], "found": "where the spare energy vanishes, by interpolation", "the_Hf_leaves_just_above_it_as": "HfF₃"}, "doubts": ["Some of these results are doubtful; see the notes after them."], "the_kicked_atoms": {"about": "In r²SCAN, before the kick. Bonds are judged by distance, up to 1.25 times the covalent radii's sum, but none is counted between a compound's cations, and only one for an H on a non-metal. Bader's charges scatter by about 0.1 e between like atoms.", "kicked_mass_Da": 197.5, "depth_of_the_Hf_under_the_highest_atom_Å": 2.02, "bonds_to_the_rest_Å": {"Hf–O": [2.14, 2.2, 2.48, 2.58], "Hf–F": [2.02, 2.17, 2.28, 2.37]}, "bonds_within_the_group_Å": {"Hf–F": [1.88]}, "in_the_way": "Going straight, a kicked Hf would pass 1.68 Å from F 120. They're 2.02 Å apart at rest, and their covalent radii sum to 2.32. That atom is carried off too.", "Bader_charges_e": {"the_kicked_Hf": 2.74, "the_whole_group": 2.09, "mean_of_the_atoms_that_hold_it": {"F": -0.74, "O": -1.3}}, "the_slab's_gap_on_these_k_points_eV": 5.45}, "frozen_removal_energy": {"about": "The energy to take the kicked atoms far away with every atom frozen, theirs and the slab's, as single points on the r²SCAN structure. The slab and the free atoms are each neutral, and each the lowest that a few starting spins led to. The other methods start from r²SCAN's electronic states, and only rVV10 has long-range dispersion. Nothing relaxes, so it's more than a desorption energy.", "eV": {"r²SCAN": 20.39, "r²SCAN+rVV10": 20.82, "PBEsol": 19.66, "RPBE": 17.39, "HSE06": 20.72}, "the_methods": "agree that it costs energy", "spread_eV": 3.43, "spread_%_of_r²SCAN's": 16.8, "moments_in_r²SCAN_μB": {"free HfF": 1, "the slab that is left": 3.0}}, "trials_in_r²SCAN": [{"kick_eV": 10.0, "outcome": "HfF₃ comes clear, but would fall back", "after_fs": 463, "steps_calculated": 156, "highest_rise_of_the_group's_centre_Å": 6.07, "binding_that_remains_eV": 1.99, "spare_eV": -1.84, "drift_of_the_total_energy_%_of_the_kick": 8.6}, {"kick_eV": 11.77, "outcome": "HfF₃ comes clear, but would fall back", "after_fs": 328, "steps_calculated": 113, "highest_rise_of_the_group's_centre_Å": 6.16, "binding_that_remains_eV": 2.22, "spare_eV": -0.49, "drift_of_the_total_energy_%_of_the_kick": 5.9}, {"kick_eV": 12.42, "outcome": "HfF₃ leaves", "after_fs": 310, "steps_calculated": 108, "highest_rise_of_the_group's_centre_Å": 6.23, "binding_that_remains_eV": 1.99, "spare_eV": 0.21, "drift_of_the_total_energy_%_of_the_kick": 5.1}, {"kick_eV": 13.1, "outcome": "HfF₃ leaves", "after_fs": 291, "steps_calculated": 103, "highest_rise_of_the_group's_centre_Å": 6.25, "binding_that_remains_eV": 2.14, "spare_eV": 0.51, "drift_of_the_total_energy_%_of_the_kick": 4.8}, {"kick_eV": 14.49, "outcome": "HfF₃ leaves", "after_fs": 243, "steps_calculated": 90, "highest_rise_of_the_group's_centre_Å": 5.93, "binding_that_remains_eV": 2.34, "spare_eV": 1.33, "drift_of_the_total_energy_%_of_the_kick": 3.6}, {"kick_eV": 17.3, "outcome": "HfF₃ leaves", "after_fs": 228, "steps_calculated": 94, "highest_rise_of_the_group's_centre_Å": 6.28, "kinetic_energy_along_the_normal_eV": 5.55, "binding_that_remains_eV": 1.83, "spare_eV": 3.3, "drift_of_the_total_energy_%_of_the_kick": 3.2}, {"kick_eV": 28.84, "outcome": "HfF₃O leaves", "after_fs": 128, "steps_calculated": 85, "highest_rise_of_the_group's_centre_Å": 5.12, "kinetic_energy_along_the_normal_eV": 13.82, "binding_that_remains_eV": 0.05, "spare_eV": 13.54, "gained_by_changes_of_spin_state_eV": 0.03, "drift_of_the_total_energy_%_of_the_kick": 1.2}], "the_slowest_flight_that_left": {"about": "In r²SCAN, after the kick of 12.42 eV. The rise, the kinetic energy and the pull are along the normal, for the centre of mass of the kicked atoms with any ligands that hung on them, less any that have broken away. Their moment is that within the PAW spheres, which hold only part of it.", "columns": ["fs", "rise_Å", "kinetic_energy_eV", "the_cell's_potential_energy_eV", "pull_back_eV_per_Å", "moment_μB"], "rows": [[15.71, 0.54, 11.27, 0.8, 3.22, 0.0], [32.27, 1.07, 9.79, 1.42, 2.42, 0.0], [47.99, 1.54, 8.66, 2.41, 2.44, 0.0], [67.23, 2.08, 7.18, 3.68, 3.09, 0.0], [85.19, 2.52, 5.48, 4.97, 4.52, 0.0], [109.19, 3.02, 3.55, 5.78, 2.06, 0.0], [139.06, 3.54, 2.83, 6.98, 0.46, 0.0], [168.37, 4.03, 2.97, 7.3, -0.25, 0.0], [198.37, 4.55, 7.32, -0.43, 0.0], [225.37, 5.02, 2.97, 7.51, 1.76, 0.0], [258.37, 5.54, 2.4, 7.2, 1.09, 0.0], [292.86, 6.02, 1.66, 7.7, -0.02, 0.0]], "hardest_pull_eV_per_Å": 4.61, "at_a_rise_of_Å": 2.59, "as_HfF₃_comes_clear": {"angle_from_the_normal_deg": 9, "kinetic_energy_of_its_sideways_motion_eV": 0.07, "kinetic_energy_of_its_rotation_and_vibration_eV": 0.62, "kinetic_energy_of_the_slab_eV": 2.05, "largest_move_of_an_atom_of_the_slab_Å": 1.28}}, "tests_of_the_method": {"The frozen removal energy in r²SCAN on a shifted 2×2 mesh": {"eV": 20.39, "difference_eV": 0.0, "difference_%": 0.0}}, "structure": {"about": "In Å, with atoms counted from 0.", "cell": [[11.87, 0.0, 0.0], [-4.945, 11.033, 0.0], [0.0, 0.0, 24.8]], "symbols": ["F", "F", "F", "F", "F", "F", "F", "F", "F", "F", "F", "F", "F", "F", "F", "F", "F", "F", "Hf", "Hf", "Hf", "O", "O", "O", "Hf", "Hf", "Hf", "Hf", "Hf", "Hf", "F", "F", "F", "Hf", "Hf", "Hf", "F", "F", "F", "O", "O", "O", "O", "O", "O", "O", "O", "O", "O", "O", "O", "O", "O", "O", "O", "O", "O", "Hf", "Hf", "Hf", "O", "O", "O", "Hf", "Hf", "Hf", "Hf", "Hf", "Hf", "O", "O", "O", "Hf", "Hf", "Hf", "O", "O", "O", "O", "O", "O", "O", "O", "O", "O", "O", "O", "O", "O", "O", "O", "O", "O", "F", "F", "F", "Hf", "Hf", "Hf", "F", "F", "F", "Hf", "Hf", "Hf", "Hf", "Hf", "Hf", "O", "O", "O", "Hf", "Hf", "Hf", "F", "F", "F", "F", "F", "F", "F", "F", "F", "F", "F", "F", "F", "F", "F", "F", "F", "F"], "positions": [[-1.868, 9.308, 2.0], [3.736, 5.632, 2.0], [9.338, 1.95, 2.002], [0.893, 5.012, 2.549], [6.496, 1.331, 2.55], [7.156, 8.689, 2.55], [2.478, 2.904, 2.79], [3.136, 10.257, 2.793], [8.741, 6.584, 2.793], [-0.059, 2.375, 2.91], [6.208, 6.051, 2.912], [0.603, 9.726, 2.913], [7.902, 3.656, 3.112], [2.297, 7.333, 3.113], [-3.308, 11.009, 3.113], [10.588, 0.273, 3.436], [4.982, 3.952, 3.436], [-0.624, 7.63, 3.437], [-1.566, 9.832, 3.786], [9.644, 2.478, 3.787], [4.039, 6.155, 3.787], [4.238, 0.622, 3.831], [-1.368, 4.301, 3.831], [4.898, 7.978, 3.832], [0.721, 3.875, 4.045], [6.986, 7.552, 4.046], [6.326, 0.195, 4.047], [3.796, 2.488, 4.232], [4.457, 9.844, 4.234], [-1.809, 6.166, 4.234], [2.743, 4.551, 4.499], [8.348, 0.873, 4.5], [-2.862, 8.229, 4.502], [1.144, 7.705, 4.713], [6.749, 4.027, 4.713], [0.484, 0.349, 4.714], [1.806, 2.053, 4.871], [8.072, 5.729, 4.874], [2.467, 9.407, 4.875], [5.873, 2.157, 4.941], [0.267, 5.835, 4.941], [6.533, 9.512, 4.942], [-0.677, 2.062, 5.205], [5.588, 5.74, 5.205], [-0.017, 9.419, 5.206], [8.494, 3.226, 5.455], [2.889, 6.904, 5.455], [-2.716, 10.583, 5.456], [4.469, 10.261, 6.17], [3.808, 2.905, 6.169], [-1.797, 6.584, 6.17], [6.596, 0.2, 6.484], [0.991, 3.877, 6.484], [7.257, 7.554, 6.485], [0.873, 7.608, 6.806], [0.213, 0.253, 6.807], [6.478, 3.93, 6.806], [5.502, 1.972, 7.085], [6.162, 9.327, 7.086], [-0.103, 5.65, 7.085], [4.214, 0.418, 7.277], [4.874, 7.773, 7.277], [-1.392, 4.096, 7.277], [0.363, 9.666, 7.291], [5.968, 5.988, 7.291], [-0.297, 2.311, 7.291], [-2.677, 10.824, 7.507], [2.928, 7.146, 7.507], [8.533, 3.468, 7.507], [-1.582, 9.04, 7.524], [9.629, 1.684, 7.524], [4.023, 5.362, 7.523], [8.345, 0.133, 7.71], [2.74, 3.81, 7.71], [-2.865, 7.488, 7.71], [2.419, 9.207, 7.982], [1.759, 1.852, 7.982], [8.024, 5.529, 7.982], [7.246, 1.907, 8.312], [-3.964, 9.262, 8.313], [1.641, 5.584, 8.313], [4.438, 2.87, 8.631], [5.097, 10.225, 8.632], [-1.168, 6.548, 8.632], [0.395, 9.901, 9.341], [-0.265, 2.545, 9.34], [6.0, 6.222, 9.34], [2.647, 0.048, 9.597], [8.912, 3.725, 9.597], [3.307, 7.403, 9.597], [3.025, 10.978, 9.847], [2.365, 3.623, 9.846], [-3.241, 7.301, 9.846], [0.177, 0.048, 9.953], [6.442, 3.725, 9.953], [0.837, 7.403, 9.952], [2.148, 9.115, 10.067], [7.753, 5.437, 10.066], [1.488, 1.76, 10.067], [5.505, 1.213, 10.33], [6.165, 8.568, 10.329], [-0.101, 4.891, 10.329], [4.446, 3.282, 10.566], [5.106, 10.638, 10.567], [-1.159, 6.96, 10.567], [-3.688, 9.247, 10.772], [7.522, 1.892, 10.773], [1.917, 5.57, 10.771], [9.608, 1.47, 10.954], [4.003, 5.148, 10.953], [-1.603, 8.826, 10.953], [-1.416, 3.291, 11.014], [4.85, 6.969, 11.014], [-0.756, 10.647, 11.014], [3.248, 1.825, 11.345], [-2.357, 5.503, 11.345], [3.908, 9.18, 11.345], [1.006, 9.496, 11.666], [0.347, 2.141, 11.666], [6.611, 5.818, 11.666], [-2.889, 10.723, 11.902], [8.322, 3.368, 11.902], [2.716, 7.045, 11.901], [5.754, 2.876, 12.011], [6.415, 10.23, 12.011], [0.149, 6.554, 12.01], [7.364, 0.771, 12.271], [8.024, 8.124, 12.269], [1.759, 4.448, 12.268], [5.161, 7.492, 12.792], [-1.102, 3.815, 12.791], [4.501, 0.137, 12.792]], "held_atoms": [0, 1, 2, 3, 4, 5, 6, 7, 8, 9, 10, 11, 12, 13, 14, 15, 16, 17, 18, 19, 20, 21, 22, 23, 24, 25, 26, 27, 28, 29, 30, 31, 32, 33, 34, 35, 36, 37, 38, 39, 40, 41, 42, 43, 44, 45, 46, 47], "kicked_atoms": [105, 127], "direction_of_the_kick": [0, 0, 1], "moves_of_over_0.2_Å_by_the_end_of_the_trial_at_12.42_eV": {"O 79": [0.02, 0.01, -0.25], "O 91": [0.02, -0.07, 0.18], "O 92": [0.04, -0.27, -0.01], "F 93": [-0.01, -0.05, 0.46], "F 95": [0.08, -0.14, 0.33], "F 100": [-0.24, 0.17, 0.19], "F 101": [-0.06, 0.08, 0.29], "Hf 105": [0.24, -0.11, 6.22], "O 110": [0.27, -0.02, -0.37], "F 114": [0.08, -0.1, 0.21], "F 115": [-0.14, -0.19, 0.16], "F 116": [-0.15, 0.13, 0.24], "F 117": [0.09, 0.2, 0.15], "F 118": [0.07, 0.32, 0.14], "F 120": [-0.19, 0.17, 5.7], "F 121": [-0.24, -0.07, 0.1], "F 123": [-0.21, 0.02, 0.2], "F 124": [0.26, -1.59, 4.46], "F 125": [-0.98, 0.24, 0.53], "F 127": [1.04, 0.25, 6.33], "F 128": [-0.24, 0.4, 0.08], "F 129": [0.26, 0.19, -0.02], "F 130": [-0.34, -0.38, 0.24], "F 131": [-1.09, -0.68, -0.03]}}, "notes_on_the_results": {"doubts": ["At 12.42 eV, HfF₃ came clear with no moment, though it has an odd number of electrons when neutral. So it's probably an ion there, and the binding that remains, 1.99 eV (16% of the kick), includes the cost of making it neutral. As an ion, it may leave after a weaker kick."]}, "run_times": ["r²SCAN relaxation in VASP (132 atoms): 915 s on 32 vCPUs (AMD EPYC).", "single point in VASP (r²SCAN), 11 runs (127 to 132 atoms): 212 to 2,466 s each on 32 vCPUs (AMD EPYC, Intel Xeon).", "single points of a free atom or molecule in VASP, in several spin states (r²SCAN), 8 runs (2 to 5 atoms): 92 to 399 s each on 16 vCPUs (AMD EPYC, Intel Xeon).", "a leg of a r²SCAN trajectory in VASP, 22 runs (132 atoms): 555 to 6,691 s each on 32 vCPUs (AMD EPYC, Intel Xeon).", "single points in VASP (r²SCAN, r²SCAN+rVV10, PBEsol, RPBE), 2 runs (130 to 132 atoms): 1,367 to 1,959 s each on 32 vCPUs (AMD EPYC, Intel Xeon).", "single points of a free atom or molecule in VASP, in several spin states (r²SCAN, r²SCAN+rVV10, PBEsol, RPBE) (2 atoms): 177 s on 16 vCPUs (Intel Xeon).", "r²SCAN single point in VASP, with Bader's charges by critic2 (132 atoms): 245 s on 32 vCPUs (AMD EPYC).", "single points in VASP (r²SCAN, HSE06), 2 runs (130 to 132 atoms): 1,082 to 6,198 s each on 32 vCPUs (AMD EPYC).", "single points of a free atom or molecule in VASP, in several spin states (r²SCAN, HSE06) (2 atoms): 171 s on 16 vCPUs (AMD EPYC)."]}